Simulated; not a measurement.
{"series": "Permittivity and gap: rutile TiO₂ with 2 Al for Ti and 1 O vacancy in 8 formula units, in the lowest arrangement found, as a (101) film clamped to the lattice of an electrode", "what_changes": "the electrode", "about": "These values are gathered from the members' own records, and the series may have further members that aren't given here. A pair of members is compared in the methods that have both. The methods disagree on it if two put it in opposite orders, each by more than any stated margin, and it's otherwise too close to tell if one is within that margin. Signs are counted likewise. A percentage is null where the mean size is within the margin. Agreement between methods doesn't show that they're right.", "quantities": [{"quantity": "1000 over the static permittivity normal to the film", "methods_and_checks": ["DFT in VASP at 0 K, in small ordered cells, from structures that the learned potential PET-MAD proposed. Each functional has its own relaxations. A ferroelectric cell's permittivity is that of one frozen domain. So a dopant or strain that makes it more polar can lower it here, and yet raise it at room temperature, by bringing the Curie point nearer. No such permittivity has a check against measurements. Of the checks against measurements that bear on such cells, r²SCAN+rVV10 passed 1 and missed 4, as the members' records say. It missed the check of changes with doping and alloying. A doped cell is one arrangement in one shape of cell, either of which can decide the sign of a change. Undoped rutile TiO₂ is much too soft here. Its permittivity in r²SCAN+rVV10 is about 270 along a and 440 along c, against a measured 90 and 167 at room temperature, and 115 and 251 at 4 K (Samara and Peercy). So it probably turns polar too readily with strain or dopants. In PBEsol even the stress-free crystal distorts, by its vibration at (½, ½, ¼), which the real one doesn't."], "members": [{"member": "IrO₂", "note": "As the cell repeats, its added Al atoms form endless sheets of sites under 4.7 Å apart. By formal charges, its ions' shifts give a polarisation in µC/cm² of 12.3 in r²SCAN+rVV10, 13.3 in PBEsol and 11.3 in the LDA. Since the film keeps the shear of its dopants' order, lengths in its plane differ by up to 1.2% in r²SCAN+rVV10 from those of an unsheared film on that electrode, whose permittivity could differ by tens of percent. Its own record lists a doubt.", "r²SCAN+rVV10": 16.6, "PBEsol": 14.6, "LDA": 16.6}, {"member": "MoO₂", "note": "As the cell repeats, its added Al atoms form endless sheets of sites under 4.7 Å apart. By formal charges, its ions' shifts give a polarisation in µC/cm² of 20.8 in r²SCAN+rVV10, 21.5 in PBEsol and 19.5 in the LDA. Since the film keeps the shear of its dopants' order, lengths in its plane differ by up to 1.3% in r²SCAN+rVV10 from those of an unsheared film on that electrode, whose permittivity could differ by tens of percent. Its own record lists a doubt.", "r²SCAN+rVV10": 15.0, "PBEsol": 13.0, "LDA": 15.0}, {"member": "RuO₂", "note": "As the cell repeats, its added Al atoms form endless sheets of sites under 4.7 Å apart. By formal charges, its ions' shifts give a polarisation in µC/cm² of 11.8 in r²SCAN+rVV10, 12.7 in PBEsol and 10.8 in the LDA. Since the film keeps the shear of its dopants' order, lengths in its plane differ by up to 1.2% in r²SCAN+rVV10 from those of an unsheared film on that electrode, whose permittivity could differ by tens of percent. Its own record lists a doubt.", "r²SCAN+rVV10": 16.9, "PBEsol": 14.9, "LDA": 16.9}, {"member": "SnO₂", "note": "As the cell repeats, its added Al atoms form endless sheets of sites under 4.7 Å apart. By formal charges, its ions' shifts give a polarisation in µC/cm² of 21.6 in r²SCAN+rVV10, 23.8 in PBEsol and 21.1 in the LDA. Since the film keeps the shear of its dopants' order, lengths in its plane differ by up to 1.2% in r²SCAN+rVV10 from those of an unsheared film on that electrode, whose permittivity could differ by tens of percent. Its own record lists a doubt.", "r²SCAN+rVV10": 13.4, "PBEsol": 14.1, "LDA": 13.2}], "agreement": {"margin": 0.4, "all methods": {"on_each_member's_sign": {"agree": 4, "disagree": 0}, "on_each_pair's_order": {"agree": 4, "disagree": 1, "too_close_to_tell": 1}}, "PBEsol against r²SCAN+rVV10": {"on_each_member's_sign": {"agree": 4, "disagree": 0}, "on_each_pair's_order": {"agree": 4, "disagree": 1, "too_close_to_tell": 1}, "mean_difference": -1.33, "mean_absolute_difference_as_percent_of_the_mean_size": 10.8, "mean_absolute_difference_in_changes_between_members_as_percent_of_their_mean_size": 66.9}, "LDA against r²SCAN+rVV10": {"on_each_member's_sign": {"agree": 4, "disagree": 0}, "on_each_pair's_order": {"agree": 5, "disagree": 0, "too_close_to_tell": 1}, "mean_difference": -0.05, "mean_absolute_difference_as_percent_of_the_mean_size": 0.3, "mean_absolute_difference_in_changes_between_members_as_percent_of_their_mean_size": 5.0}}}, {"quantity": "1000 over the mean static permittivity", "methods_and_checks": ["DFT in VASP at 0 K, in small ordered cells, from structures that the learned potential PET-MAD proposed. Each functional has its own relaxations. A ferroelectric cell's permittivity is that of one frozen domain. So a dopant or strain that makes it more polar can lower it here, and yet raise it at room temperature, by bringing the Curie point nearer. No such permittivity has a check against measurements. Of the checks against measurements that bear on such cells, r²SCAN+rVV10 passed 1 and missed 4, as the members' records say. It missed the check of changes with doping and alloying. A doped cell is one arrangement in one shape of cell, either of which can decide the sign of a change. Undoped rutile TiO₂ is much too soft here. Its permittivity in r²SCAN+rVV10 is about 270 along a and 440 along c, against a measured 90 and 167 at room temperature, and 115 and 251 at 4 K (Samara and Peercy). So it probably turns polar too readily with strain or dopants. In PBEsol even the stress-free crystal distorts, by its vibration at (½, ½, ¼), which the real one doesn't."], "members": [{"member": "IrO₂", "note": "As the cell repeats, its added Al atoms form endless sheets of sites under 4.7 Å apart. By formal charges, its ions' shifts give a polarisation in µC/cm² of 12.3 in r²SCAN+rVV10, 13.3 in PBEsol and 11.3 in the LDA. Since the film keeps the shear of its dopants' order, lengths in its plane differ by up to 1.2% in r²SCAN+rVV10 from those of an unsheared film on that electrode, whose permittivity could differ by tens of percent. Its own record lists a doubt.", "r²SCAN+rVV10": 23.1, "PBEsol": 21.5, "LDA": 22.5}, {"member": "MoO₂", "note": "As the cell repeats, its added Al atoms form endless sheets of sites under 4.7 Å apart. By formal charges, its ions' shifts give a polarisation in µC/cm² of 20.8 in r²SCAN+rVV10, 21.5 in PBEsol and 19.5 in the LDA. Since the film keeps the shear of its dopants' order, lengths in its plane differ by up to 1.3% in r²SCAN+rVV10 from those of an unsheared film on that electrode, whose permittivity could differ by tens of percent. Its own record lists a doubt.", "r²SCAN+rVV10": 16.6, "PBEsol": 15.3, "LDA": 17.6}, {"member": "RuO₂", "note": "As the cell repeats, its added Al atoms form endless sheets of sites under 4.7 Å apart. By formal charges, its ions' shifts give a polarisation in µC/cm² of 11.8 in r²SCAN+rVV10, 12.7 in PBEsol and 10.8 in the LDA. Since the film keeps the shear of its dopants' order, lengths in its plane differ by up to 1.2% in r²SCAN+rVV10 from those of an unsheared film on that electrode, whose permittivity could differ by tens of percent. Its own record lists a doubt.", "r²SCAN+rVV10": 23.5, "PBEsol": 22.0, "LDA": 22.8}, {"member": "SnO₂", "note": "As the cell repeats, its added Al atoms form endless sheets of sites under 4.7 Å apart. By formal charges, its ions' shifts give a polarisation in µC/cm² of 21.6 in r²SCAN+rVV10, 23.8 in PBEsol and 21.1 in the LDA. Since the film keeps the shear of its dopants' order, lengths in its plane differ by up to 1.2% in r²SCAN+rVV10 from those of an unsheared film on that electrode, whose permittivity could differ by tens of percent. Its own record lists a doubt.", "r²SCAN+rVV10": 15.9, "PBEsol": 17.3, "LDA": 15.5}], "agreement": {"margin": 0.4, "all methods": {"on_each_member's_sign": {"agree": 4, "disagree": 0}, "on_each_pair's_order": {"agree": 4, "disagree": 1, "too_close_to_tell": 1}}, "PBEsol against r²SCAN+rVV10": {"on_each_member's_sign": {"agree": 4, "disagree": 0}, "on_each_pair's_order": {"agree": 4, "disagree": 1, "too_close_to_tell": 1}, "mean_difference": -0.75, "mean_absolute_difference_as_percent_of_the_mean_size": 7.3, "mean_absolute_difference_in_changes_between_members_as_percent_of_their_mean_size": 31.4}, "LDA against r²SCAN+rVV10": {"on_each_member's_sign": {"agree": 4, "disagree": 0}, "on_each_pair's_order": {"agree": 5, "disagree": 0, "too_close_to_tell": 1}, "mean_difference": -0.175, "mean_absolute_difference_as_percent_of_the_mean_size": 3.4, "mean_absolute_difference_in_changes_between_members_as_percent_of_their_mean_size": 18.1}}}, {"quantity": "the permittivity between fields of ±1 MV/cm normal to the film", "methods_and_checks": ["DFT in VASP at 0 K, in small ordered cells, from structures that the learned potential PET-MAD proposed. Each functional has its own relaxations. Of the checks against measurements that bear on such cells, r²SCAN+rVV10 passed none and missed 1, as the members' records say. A doped cell is one arrangement in one shape of cell, either of which can decide the sign of a change."], "members": [{"member": "IrO₂", "note": "As the cell repeats, its added Al atoms form endless sheets of sites under 4.7 Å apart. Since the film keeps the shear of its dopants' order, lengths in its plane differ by up to 1.2% in r²SCAN+rVV10 from those of an unsheared film on that electrode, whose permittivity could differ by tens of percent. Its own record lists a doubt.", "r²SCAN+rVV10": 59.5, "PBEsol": 67.2, "LDA": 59.4}, {"member": "MoO₂", "note": "As the cell repeats, its added Al atoms form endless sheets of sites under 4.7 Å apart. Since the film keeps the shear of its dopants' order, lengths in its plane differ by up to 1.3% in r²SCAN+rVV10 from those of an unsheared film on that electrode, whose permittivity could differ by tens of percent. Its own record lists a doubt.", "r²SCAN+rVV10": 65.2, "PBEsol": 73.6, "LDA": 64.8}, {"member": "RuO₂", "note": "As the cell repeats, its added Al atoms form endless sheets of sites under 4.7 Å apart. Since the film keeps the shear of its dopants' order, lengths in its plane differ by up to 1.2% in r²SCAN+rVV10 from those of an unsheared film on that electrode, whose permittivity could differ by tens of percent. Its own record lists a doubt.", "r²SCAN+rVV10": 58.7, "PBEsol": 66.0, "LDA": 58.6}, {"member": "SnO₂", "note": "As the cell repeats, its added Al atoms form endless sheets of sites under 4.7 Å apart. Since the film keeps the shear of its dopants' order, lengths in its plane differ by up to 1.2% in r²SCAN+rVV10 from those of an unsheared film on that electrode, whose permittivity could differ by tens of percent. Its own record lists a doubt.", "r²SCAN+rVV10": 76.1, "PBEsol": 73.7, "LDA": 78.3}], "agreement": {"margin": 2.2, "all methods": {"on_each_member's_sign": {"agree": 4, "disagree": 0}, "on_each_pair's_order": {"agree": 4, "disagree": 0, "too_close_to_tell": 2}}, "PBEsol against r²SCAN+rVV10": {"on_each_member's_sign": {"agree": 4, "disagree": 0}, "on_each_pair's_order": {"agree": 4, "disagree": 0, "too_close_to_tell": 2}, "mean_difference": 5.25, "mean_absolute_difference_as_percent_of_the_mean_size": 9.9, "mean_absolute_difference_in_changes_between_members_as_percent_of_their_mean_size": 56.6}, "LDA against r²SCAN+rVV10": {"on_each_member's_sign": {"agree": 4, "disagree": 0}, "on_each_pair's_order": {"agree": 5, "disagree": 0, "too_close_to_tell": 1}, "mean_difference": 0.4, "mean_absolute_difference_as_percent_of_the_mean_size": 1.1, "mean_absolute_difference_in_changes_between_members_as_percent_of_their_mean_size": 13.5}}}, {"quantity": "the gap, in eV", "methods_and_checks": ["DFT in VASP at 0 K, in small ordered cells, from structures that the learned potential PET-MAD proposed. Each functional has its own relaxations, but for the hybrids and any G₀W₀, which are on the r²SCAN+rVV10 structures. Of the checks against measurements that bear on such cells, HSE06 passed 1 and missed none, as the members' records say. A doped cell is one arrangement in one shape of cell, either of which can decide the sign of a change."], "members": [{"member": "IrO₂", "note": "As the cell repeats, its added Al atoms form endless sheets of sites under 4.7 Å apart. Since the film keeps the shear of its dopants' order, lengths in its plane differ by up to 1.2% in r²SCAN+rVV10 from those of an unsheared film on that electrode, whose permittivity could differ by tens of percent. Its own record lists a doubt.", "r²SCAN+rVV10": 2.57, "PBEsol": 2.18, "LDA": 2.15, "HSE06": 3.81, "dielectric-dependent hybrid": 3.78}, {"member": "MoO₂", "note": "As the cell repeats, its added Al atoms form endless sheets of sites under 4.7 Å apart. Since the film keeps the shear of its dopants' order, lengths in its plane differ by up to 1.3% in r²SCAN+rVV10 from those of an unsheared film on that electrode, whose permittivity could differ by tens of percent. Its own record lists a doubt.", "r²SCAN+rVV10": 2.63, "PBEsol": 2.25, "LDA": 2.19, "HSE06": 3.85, "dielectric-dependent hybrid": 3.95}, {"member": "RuO₂", "note": "As the cell repeats, its added Al atoms form endless sheets of sites under 4.7 Å apart. Since the film keeps the shear of its dopants' order, lengths in its plane differ by up to 1.2% in r²SCAN+rVV10 from those of an unsheared film on that electrode, whose permittivity could differ by tens of percent. Its own record lists a doubt.", "r²SCAN+rVV10": 2.58, "PBEsol": 2.19, "LDA": 2.16, "HSE06": 3.82, "dielectric-dependent hybrid": 3.79}, {"member": "SnO₂", "note": "As the cell repeats, its added Al atoms form endless sheets of sites under 4.7 Å apart. Since the film keeps the shear of its dopants' order, lengths in its plane differ by up to 1.2% in r²SCAN+rVV10 from those of an unsheared film on that electrode, whose permittivity could differ by tens of percent. Its own record lists a doubt.", "r²SCAN+rVV10": 2.62, "PBEsol": 2.29, "LDA": 2.18, "HSE06": 3.83, "dielectric-dependent hybrid": 3.93}], "agreement": {"margin": 0.02, "all methods": {"on_each_member's_sign": {"agree": 4, "disagree": 0}, "on_each_pair's_order": {"agree": 2, "disagree": 0, "too_close_to_tell": 4}}, "PBEsol against r²SCAN+rVV10": {"on_each_member's_sign": {"agree": 4, "disagree": 0}, "on_each_pair's_order": {"agree": 4, "disagree": 0, "too_close_to_tell": 2}, "mean_difference": -0.372, "mean_absolute_difference_as_percent_of_the_mean_size": 14.3, "mean_absolute_difference_in_changes_between_members_as_percent_of_their_mean_size": 86.4}, "LDA against r²SCAN+rVV10": {"on_each_member's_sign": {"agree": 4, "disagree": 0}, "on_each_pair's_order": {"agree": 3, "disagree": 0, "too_close_to_tell": 3}, "mean_difference": -0.43, "mean_absolute_difference_as_percent_of_the_mean_size": 16.5, "mean_absolute_difference_in_changes_between_members_as_percent_of_their_mean_size": 36.4}, "HSE06 against r²SCAN+rVV10": {"on_each_member's_sign": {"agree": 4, "disagree": 0}, "on_each_pair's_order": {"agree": 2, "disagree": 0, "too_close_to_tell": 4}, "mean_difference": 1.23, "mean_absolute_difference_as_percent_of_the_mean_size": 47.2, "mean_absolute_difference_in_changes_between_members_as_percent_of_their_mean_size": 50.0}, "dielectric-dependent hybrid against r²SCAN+rVV10": {"on_each_member's_sign": {"agree": 4, "disagree": 0}, "on_each_pair's_order": {"agree": 4, "disagree": 0, "too_close_to_tell": 2}, "mean_difference": 1.26, "mean_absolute_difference_as_percent_of_the_mean_size": 48.6, "mean_absolute_difference_in_changes_between_members_as_percent_of_their_mean_size": 195.5}}}]}